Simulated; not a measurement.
{"formula": "Cs2AgInCl6", "space_group": "Fm-3m", "property": "relaxed structure and ground state", "method": {"name": "AM05", "program": "VASP 6.6.1", "in_general": "The crystal is relaxed with density functional theory in VASP, a plane-wave PAW code, using AM05, a GGA functional, with spin. DFT starts from a learned potential's guess (PET-MAD or PET-OMat) where that lies near the starting structure, and from the starting structure too where the guess goes far. A few collinear magnetic orders are tried wherever a moment survives, and the relaxation keeps the starting symmetry unless such an order lowers it. All this is at 0 K, for perfectly ordered crystals, without zero-point energy, spin–orbit coupling, a Hubbard U or long-range dispersion forces. VASP gives the energies, forces and stresses, and our own optimiser moves the atoms and the cell, with the stress corrected for the finite cutoff."}, "values": {"volume_Å3_per_atom": 28.96, "density_g_per_cm3": 4.02, "band_gap_eV": 0.92, "least_direct_gap_eV": 0.92, "magnetic_order": "none"}, "structure": {"cell": {"a": 10.502}, "sites": [["Cs", "8c", 0.25, 0.25, 0.25], ["Ag", "4a", 0, 0, 0], ["In", "4b", 0.5, 0.5, 0.5], ["Cl", "24e", 0.2579, 0, 0]], "relaxed_in": "AM05", "starting_structure": "a measured one from the Crystallography Open Database", "before_relaxation": {"space_group": "Fm-3m", "cell": {"a": 10.469}, "sites": [["Cs", "8c", 0.25, 0.25, 0.25], ["Ag", "4a", 0, 0, 0], ["In", "4b", 0.5, 0.5, 0.5], ["Cl", "24e", 0.2602, 0, 0]]}}, "measured": ["Measured at 213 K: a = 10.469 Å (Tran et al., Materials Horizons, 2017; COD 1546186). The relaxed volume is 0.9% larger. In the measured cell, the relaxed fractional coordinates put every atom within 0.03 Å of its measured place."], "notes_on_the_results": {"notes": ["Relaxed Cs₂AgInCl₆: space group Fm-3m, 10 atoms in the primitive cell, 28.96 Å³ per atom, 4.02 g/cm³", "Neighbours: Cs has 12 Cl at 3.71 Å [CsCl₁₂ cuboctahedron]. Ag has 6 Cl at 2.71 Å [AgCl₆ octahedron]. In has 6 Cl at 2.54 Å [InCl₆ octahedron]. Cl has 1 In at 2.54 Å, 1 Ag at 2.71 Å (In–Cl–Ag 180°) and 4 Cs at 3.71 Å.", "Elemental Cl couldn't be calculated in AM05, so there is no formation energy.", "Magnetism: no moments survive from a start with parallel spins.", "Band gap (AM05): 0.92 eV, direct, at Γ."]}, "run_times": {"this_calculation": ["VASP, AM05 single point, 2 runs (10 atoms): 42 s (4×4×4 k-mesh) and 43 s (16 k-points, spin-polarised, light settings) on 16 vCPUs (AMD EPYC).", "The learned potential PET-OMat, finite-difference Hessian to precondition DFT's relaxation (10 atoms): 10 s on 4 vCPUs (Intel Xeon).", "VASP, AM05 relaxation (10 atoms, 4×4×4 k-mesh, 3 steps): 98 s on 16 vCPUs (AMD EPYC).", "VASP, AM05 single point with band energies (10 atoms, 4×4×4 k-mesh, bands at 34 k-points): 91 s on 16 vCPUs (AMD EPYC).", "Together these used 74 vCPU-minutes."]}}